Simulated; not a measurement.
{"step": "SiH2I* → SiHI* + H*", "face": "Ti₅Si₃(0001)", "about": "Part of a network of reactions for the thermal atomic layer deposition of Ti5Si3 on itself. The slab was cut from the crystal at rev-vdW-DF2's lattice (a = 7.444, c = 5.105 Å), and is 7.7 Å thick, with its lowest 53% of atoms held and Si and Ti outermost. In rev-vdW-DF2 it had the lowest surface energy of 13 endings of 3 low-index faces that aren't polar, each in its smallest cell, at chemical potentials midway between those of the film's equilibria with its two neighbouring solids. It's a magnet in rev-vdW-DF2, with up to 0.3 μB on an atom, and the learned potentials that proposed its structures take no spin. In rev-vdW-DF2's tests of this slab with Cl, CO and an adatom, a finer k-mesh than the energies' moved an energy of adsorption by up to 0.005 eV (0.2%), and more held layers by 0.08 eV (3.8%), where the percentages are of those energies' mean size. The moments lie in the slab's held underside, and the calculated crystal has none. They vary by a few μB a cell with the method and the k-mesh, at little cost in energy. r²SCAN+rVV10 would make the clean slab a stronger magnet, and 10 meV an atom lower than without spin, but that state isn't used.", "method": "Plane-wave PAW DFT in our DFT code. rev-vdW-DF2 made the structures and vibrations, from starts that learned potentials proposed, and r²SCAN+rVV10, optB88-vdW and RPBE are single points on those structures. optB88-vdW is close kin to rev-vdW-DF2, so their agreement shows little, and RPBE has no dispersion, so it binds large fragments too weakly. A star marks what is adsorbed. Each fragment is alone in its cell on a clean face, where a film that grows is crowded and rough. Energies are electronic, with no zero-point energy unless they say so. The slab is Ti54Si36, with its lowest 48 atoms held, in a cell of 1.44 nm² by 25 Å, with a dipole correction. Its k-mesh is 2×2 shifted for structures and 3×3 shifted for energies, which are extrapolated from a Gaussian smearing of 0.2 eV. Each energy had a search for lower electronic states. rev-vdW-DF2's also tested for a magnet, and the other methods have spin only where it found one. Wavenumbers are with the slab held still, so by the reduced mass the stretch of a bond to one of its atoms is too low, by up to about half where that atom is much the lighter. Reactants and products are each at their lowest found, and apart, from runs that aren't among those timed here. Atoms count as bonded within 1.22 times the sum of their covalent radii plus 0.1 Å, and hollows of different stacking aren't told apart.", "search": "The learned potential PET-MAD began 18 scans and 40 guesses with the bonds half made, and refined the lowest, which it also tried at 24 other places. Another learned potential climbed from 32 copies of the lowest tops. DFT tried 2 of the lowest paths, and a lower one may exist. Moves between sites and conformers are taken to be faster than the step. One calculator jumped between all these structures, which is the likely cause of any warning on its trajectory's energy.", "known_errors": ["Against 15 barriers of small molecules on Ru, Rh, Ir and NiAl, derived from measurements (three are those of functionals that match molecular beams, one of them RPBE), the mean absolute error was 0.41 eV (46% of the mean size) in rev-vdW-DF2, 0.50 (55%) in r²SCAN+rVV10, 0.35 (39%) in optB88-vdW and 0.16 (18%) in RPBE. On average rev-vdW-DF2 put the 7 from the gas 0.56 eV (77%) too low, the 5 splittings on the surface 0.29 eV (31%) too low and the 3 recombinations 0.28 eV (22%) too high. In rev-vdW-DF2, 29 differences between them of over 0.2 eV (0.87 on average) were 58% off, and 86% had the right sign. So rev-vdW-DF2 missed our pass mark (0.2 eV and 25%, with differences under 50% off and 85% right in sign). RPBE met it. Trends between faces are barely tested. No measured case had a halogen, a precursor or a large ligand, or was on Mo or a silicide.", "A random 162 steps were searched again on PET-MAD alone, about three times as hard and from another seed. In rev-vdW-DF2 its top was over 0.1 eV lower (about 14% of a typical barrier) in 24, and that much higher in 11. Only 10 of the lower ones were converged saddles that lead to the products, and those were at most 0.5 eV lower.", "As a test of the program alone, VASP made r²SCAN+rVV10 single points on the same structures for 1099 steps of smaller fragments without spin. Its barriers differed from our DFT code's by a mean 0.004 eV (0.6% of their mean size), and by at most 0.03."], "outcome": "The top is a saddle that was converged on DFT's forces, with a negative curvature along its mode. DFT relaxations from its two sides gave the structures before and after it. Those could stop at 0.05 eV/Å, so either may be a shelf and no true minimum.", "top_above_the_reactants_eV": {"rev-vdW-DF2": 0.38, "r²SCAN+rVV10": 0.52, "optB88-vdW": 0.37, "RPBE": 0.5, "range": "0.15 eV, 34% of their mean size (0.15 eV without RPBE)"}, "reaction_energy_eV": {"rev-vdW-DF2": -0.85, "r²SCAN+rVV10": -0.86, "optB88-vdW": -0.84, "RPBE": -0.78, "range": "0.08 eV, 10% of their mean size (0.02 eV without RPBE)", "signs": "agree"}, "rates": {"about": "By transition-state theory, at kT/h over the highest in free energy of the top and the two sides, with no tunnelling, diffusion or count of equivalent paths. Where two fragments meet, a constant is per site, and is to be multiplied by both coverages. The adsorbate's atoms vibrate harmonically on a rigid slab, with imaginary modes and those under 50 cm⁻¹ raised to that, which understates the entropy of what is loosely bound.", "°C": [200, 300, 400], "forward": {"rev-vdW-DF2_zero_point_change_to_the_top_eV": -0.04, "rev-vdW-DF2_prefactor_over_the_top_at_300_°C_per_s": "1.1e+13", "log10_rate_constant_per_s": {"rev-vdW-DF2": [9.4, 10.1, 10.5], "r²SCAN+rVV10": [7.9, 8.8, 9.5], "optB88-vdW": [9.5, 10.2, 10.6], "RPBE": [8.1, 9.0, 9.6], "range": [1.6, 1.4, 1.1], "range_without_RPBE": [1.6, 1.4, 1.1]}}, "backward": {"rev-vdW-DF2_zero_point_change_to_the_top_eV": -0.03, "rev-vdW-DF2_prefactor_over_the_top_at_300_°C_per_s": "1.3e+13", "log10_rate_constant_per_s": {"rev-vdW-DF2": [0.3, 2.6, 4.2], "r²SCAN+rVV10": [-1.4, 1.2, 3.0], "optB88-vdW": [0.5, 2.7, 4.3], "RPBE": [-0.2, 2.1, 3.8], "range": [1.9, 1.5, 1.3], "range_without_RPBE": [1.9, 1.5, 1.3]}}}, "in_rev-vdW-DF2": {"apart": {"SiH2I*": "Si to 3 Ti; I to 1 Ti", "H*": "H to 3 Ti", "SiHI*": "Si to 3 Ti; H to 1 Ti; I to 1 Ti"}, "along_the_path": {"before": {"eV_against_the_top_on_the_structures_mesh": -0.05, "parting_Si1–H2_Å": 1.74, "bonded": "Si to 3 Ti; H to 3 Ti; H to 1 Ti; I to 1 Ti"}, "top": {"eV_against_the_top_on_the_structures_mesh": 0.0, "parting_Si1–H2_Å": 2.04, "bonded": "Si to 3 Ti; H to 3 Ti; H to 1 Ti; I to 1 Ti"}, "after": {"eV_against_the_top_on_the_structures_mesh": -0.55, "parting_Si1–H2_Å": 3.16, "bonded": "Si to 3 Ti; H to 1 Ti; I to 1 Ti"}}, "at_the_top": {"bonds_to_the_slab_Å": {"Si1–Ti(s)": [2.48, 2.74, 2.98], "H2–Ti(s)": [1.89, 1.9, 1.91], "H3–Ti(s)": [2.0], "I4–Ti(s)": [2.82]}, "own_bonds_Å": {"Si1–H3": 1.58, "Si1–I4": 2.68}, "bader_charge_e": -1.15, "bader_charges_e": {"Si1": 0.62, "H2": -0.67, "H3": -0.67, "I4": -0.43}, "work_function_eV": {"clean": 4.54, "with_it": 4.61}, "d_band_centre_of_the_bonded_atoms_when_clean_eV": 0.95, "moment_of_the_cell_μB": {"clean": 2.07, "with_it": 2.57}, "largest_move_of_a_slab_atom_Å": 0.2, "wavenumbers_cm-1": "561i 43 58 96 174 204 269 572 960 1271 1340 1678", "structure_Å": "Si1 0.00 0.00 1.80; H2 -0.22 -0.47 -0.18; H3 -1.55 0.29 1.81; I4 -0.34 -2.46 2.81; Ti(s) -0.22 -2.37 -0.01; Ti(s) -1.86 0.47 -0.16; Ti(s) 1.43 0.49 -0.17"}}, "doubts": ["Some of these results are doubtful; see the notes after them."], "notes_on_the_results": {"doubts": ["SiH2I* has no spin in r²SCAN+rVV10, which would make the slab a stronger magnet. Its energy includes rev-vdW-DF2's change with spin less the clean slab's, of -0.01 eV.", "SiH2I* had the program's warning on its electronic state: unconfirmed state.", "H* has no spin in r²SCAN+rVV10, which would make the slab a stronger magnet. Its energy includes rev-vdW-DF2's change with spin less the clean slab's, of -0.03 eV.", "H* had the program's warning on its electronic state: changed order, unconfirmed state.", "SiHI* has no spin in r²SCAN+rVV10, which would make the slab a stronger magnet. Its energy includes rev-vdW-DF2's change with spin less the clean slab's, of -0.01 eV.", "SiHI* had the program's warning on its electronic state: unconfirmed state.", "The top has no spin in r²SCAN+rVV10, which would make the slab a stronger magnet. Its energy includes rev-vdW-DF2's change with spin less the clean slab's, of -0.01 eV.", "The top had the program's warning on its electronic state: unconfirmed state."]}, "run_times": ["a search for a fragment's poses with the learned potential PET-MAD (94 atoms): 249 s on 16 vCPUs (AMD EPYC).", "a search for a step's saddles with the learned potential PET-MAD (94 atoms): 1,085 s on 16 vCPUs (Intel Xeon).", "rev-vdW-DF2 search for a saddle and its ends in our DFT code, with the learned potential PET-MAD choosing the steps (94 atoms): 2,401 s on 16 vCPUs (Intel Xeon).", "rev-vdW-DF2 relaxation of a slab in our DFT code (90 atoms): 360 s on 16 vCPUs (AMD EPYC).", "rev-vdW-DF2 single point on a slab in our DFT code, with a search for lower electronic states, 5 runs (90 to 94 atoms): 38 to 9,352 s each on 16 vCPUs (AMD EPYC, Intel Xeon).", "r²SCAN+rVV10 single point on a slab in our DFT code, with a search for lower electronic states, 2 runs (90 to 94 atoms): 334 to 714 s each on 16 vCPUs (Intel Xeon).", "optB88-vdW single point on a slab in our DFT code, with a search for lower electronic states, 2 runs (90 to 94 atoms): 889 to 6,820 s each on 16 vCPUs (AMD EPYC, Intel Xeon).", "RPBE single point on a slab in our DFT code, with a search for lower electronic states, 2 runs (90 to 94 atoms): 1,175 to 1,192 s each on 16 vCPUs (AMD EPYC).", "searches for saddles and their ends with a learned potential, and not DFT (94 atoms): 24 s on one shared H100.", "rev-vdW-DF2 force constants of an adsorbate by finite differences in our DFT code (94 atoms): 800 s on 16 vCPUs (AMD EPYC)."]}